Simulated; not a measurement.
{"formula": "PrHg", "space_group": "Pm-3m", "property": "plasma frequency and Fermi velocity", "method": {"name": "r²SCAN", "program": "Our DFT code and BoltzTraP2 26.3.1", "known_error": "In our tests on 28 metals, its plasma frequencies missed the measured ones by 13% in the median and were mostly too high, most of all in the magnets Fe and FeSn, at 1.7 and 2.6 times the measured."}, "notes": ["BoltzTraP2 interpolated the bands from 140 irreducible k-points. The sums over the Fermi surface are at 300 K, without spin–orbit coupling. The plasma frequency is Drude's, unscreened. All electrons are taken to have one mean free path λ, which isn't calculated. Correlations that make electrons heavier are left out.", "These are the figures of the magnetic order that is given, and can change much with that order.", "The remaining notes are on the crystal's structure and ground state.", "Pr is calculated as trivalent, with its 4f electrons held in the core, so their moment and levels are left out. Its PAW file is pslibrary's, regenerated with an added f projector that was set by agreement with VASP.", "The ground state's values with spin–orbit coupling are our DFT code's without it, plus the changes that VASP finds in r²SCAN, since our DFT code can't add it with our PAW files that hold 4f electrons in the core.", "r²SCAN can give a metal moments that are too large, or that the real one lacks, and can choose the wrong order."], "structure": {"cell": {"a": 3.843}, "sites": [["Pr", "1a", 0, 0, 0], ["Hg", "1b", 0.5, 0.5, 0.5]], "relaxed_in": "r²SCAN", "starting_structure": "a measured one from the Crystallography Open Database"}, "values": {"plasma_frequency_eV": 4.7, "rms_fermi_velocity_1e5_m_per_s": 4.78, "resistivity_times_mean_free_path_1e-16_ohm_m2": 12.9, "spin_polarisation_of_current_percent": -18}, "ground_state": {"method": "r²SCAN", "program": "our DFT code", "energy_above_hull_meV_per_atom": 0, "magnetic_order_without_4f_moments": "ferromagnetic"}, "notes_on_the_results": {"notes": ["The mean plasma frequency is 3.01 eV for the majority spin and 3.61 eV for the minority spin, which add in squares. In these sums the two spins have 0.77 and 0.28 states per eV and atom, with root-mean-square velocities of 3.57 and 7.12 × 10⁵ m/s. With one relaxation time, the current's spin polarisation is 18%, in favour of the minority spin."]}, "run_times": {"this_property": ["Our DFT code, r²SCAN single point with band energies, 3 runs (2 atoms, 3,456 k-points, spin-polarised): from 11 s (bands at 60 k-points) to 12 s (bands at 320 k-points) on 4 vCPUs (AMD EPYC), summing to 35 s.", "BoltzTraP2, band interpolation and Boltzmann transport, 2 runs (2 atoms, 6 bands): 12 s (60 irreducible k-points) and 13 s (140 irreducible k-points) on 4 vCPUs (AMD EPYC).", "Together these used 4.0 vCPU-minutes."]}}